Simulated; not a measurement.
{"formula": "Ba2MoO5", "space_group": "I4mm", "property": "band gap under pressure", "method": {"name": "r²SCAN, from cells of slightly less and more volume with the shape and atoms relaxed, at 0 K", "program": "dft", "known_error": "In our tests of r²SCAN on nine mostly stiff crystals without moments, the gap's dE/d ln V was on average 1.0 eV from the measured one and its dE/dP 7 meV per GPa, though a soft crystal's error per GPa can be many times that."}, "notes": ["The remaining notes are on the crystal's structure and ground state.", "In a wide-gap oxide of Ti, V, Nb, Ta, Mo or W, the gap in r²SCAN is typically 0 to 15% below the measured edge of absorption, by our tests."], "caution": "Some of these results are doubtful; see the notes after them.", "structure": {"cell": {"a": 6.161, "c": 7.734}, "sites": [["Ba", "4b", 0, 0.5, 0], ["Mo", "2a", 0, 0, 0.254], ["O", "2a", 0, 0, 0.4802], ["O", "8c", 0.2087, 0.2087, 0.1916]], "relaxed_in": "r²SCAN", "starting_structure": "a calculated one from the Alexandria database"}, "values": {"gap_slope_with_pressure_meV_per_GPa": -52.1, "gap_slope_with_log_volume_eV": 1.85, "least_direct_gap_slope_with_log_volume_eV": 1.42, "hydrostatic_bulk_modulus_GPa": 35.4}, "ground_state": {"method": "r²SCAN", "program": "dft", "energy_above_hull_meV_per_atom": 96, "band_gap_eV": 3.4, "magnetic_order": "none"}, "notes_on_the_results": {"notes": ["With 2% less and more volume (steps of 0.02 in ln V), and the shape and atoms relaxed, the pressure changes by +0.77 and −0.64 GPa, which is a bulk modulus of 35.4 GPa. Each 1% of volume changes a by 0.19% and c by 0.62%.", "The r²SCAN gap changes by −34 meV when squeezed and by +39 meV when stretched, so dE/d ln V is 1.85 eV and dE/dP is −52.1 meV per GPa.", "The least direct gap changes by −26 meV when squeezed and by +31 meV when stretched, so its dE/d ln V is 1.42 eV and its dE/dP is −40.0 meV per GPa.", "In this method a strain lowers the structure's energy, so it is mechanically unstable, and these results are for it with its symmetry kept.", "The remaining notes are on the crystal's structure and ground state.", "The crystal lies 96 meV per atom above another structure of this formula, one built by analogy with a form of Ba₂IrO₅, in space group Pna2_1."]}, "run_times": {"this_property": ["r²SCAN relaxation in a fixed cell, 5 runs (8 atoms, 7×7×7 k-mesh): from 12 s (1 step) to 31 s (5 steps) on 4 vCPUs (AMD EPYC), summing to 1.8 min.", "r²SCAN single point with band energies, 3 runs (8 atoms, 75 k-points, bands at 38 k-points): 6 to 12 s each on 4 vCPUs (AMD EPYC), summing to 29 s.", "Together these used 8.9 vCPU-minutes."]}}